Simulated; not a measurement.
{"material": "amorphous Ti₀.₉Si₀.₁O₂ on monolayer WSe₂", "family": "amorphous insulators on monolayer channels", "design": {"channel": "WSe2", "host": "Ti", "guest": "Si", "share": 0.1, "nitrogen": 0}, "what": "one periodic stack of amorphous Ti₀.₉Si₀.₁O₂ and monolayer WSe₂, with two interfaces", "formula": "Ti37W12H8O86Se24Si4", "method": "A stack is periodic, with one perfect trigonal prismatic sheet of 12 formula units between the two faces of a film of the insulator. The film was melted and quenched alone by the learned potential PET-MAD, with every mass set to 25 u, and four hydrogens on each face, which extra anions balance (two H₂O in an oxide). Restraints kept it within 21 Å, the anions apart, and each hydrogen on an anion near its face. That potential, with D3's dispersion, laid the sheet on the film and set the stack's height. Then r²SCAN+rVV10 relaxed its atoms for up to about eight steps at Γ, and r²SCAN at one other k-point lined up the sheet and the film's middle by the potentials at their atoms. The insulator's edges are medians over 6 cells of the glass alone, which PET-MAD quenched and r²SCAN relaxed. They are from PBE0 with 1/ε∞ of exact exchange, in one snapshot of PET-MAD's zero-point and 300 K vibrations. The sheet is cut from the 2H crystal, as r²SCAN+rVV10 relaxes that. Its edges are the free sheet's in HSE06, each moved as spin–orbit coupling moves r²SCAN's. The code is our DFT code, but for the crystal, the spin–orbit shifts and the glass's ε∞, which are VASP's.", "check_against_measurements": {"summary": "This method failed its check, against 20 barriers for holes by photoemission on MoS₂ and WS₂ of one or more layers. A change of insulator was 1.31 eV off (root mean square), where 0.5 was allowed and predicting no change gives 1.28. The values were 1.0 eV off, and the worst, one each of TiO₂ and ZnO, 2.5 eV. Three changes of channel on silica were 0.95 eV off, against 0.57. Six conduction edges by internal photoemission were from 0.4 eV too low to 1.4 eV too high. These figures are from before hydrogen was tethered to the anions in the melt. The channel's gap, which the barrier for electrons subtracts, is unchecked, as are the density, the permittivity and the bonds.", "properties": {}}, "caveats": ["The barriers rest on the dipoles of the film's faces, which the potential and the assumed amount of hydrogen set, and the standard errors leave that out. The potential feels no long-range field, and nothing keeps a film unpolarised. So a stack's barriers are for the film's middle, between faces whose own can differ by 2 eV. An insulator that is grown on a sheet may meet it quite differently, and its screening of the sheet's gap isn't included.", "A stack has a gap if r²SCAN gives it over 0.3 eV at its one k-point. The others are averaged in, and the mean is unsound if they are the majority.", "By our own rule, a cell is partly crystallised if its cations' strongest Bragg peak is over half a perfect crystal's. Glassy ones have 0.15 to 0.4 of it, and some lie between.", "The hybrid's gaps of these glasses can miss those of real films by about 2 eV either way. Silica's is 9.9 eV against a measured 8.9 (Afanas'ev and Stesmans, 2000).", "The quick quench leaves defects in some films, such as molecules of water, or silicon with under four anions."], "this_stack": {"electron_barrier_ev": -0.28, "hole_barrier_ev": 3.518, "r2scan_gap_at_one_k_point_ev": 1.091}, "mean_of_all_stacks": {"electron_barrier_ev": -0.277, "hole_barrier_ev": 3.514, "percent_with_a_gap": 93.75}, "partly_crystallised": false, "strongest_bragg_peak_of_the_cations": 0.178, "closest_pair_across_without_hydrogen": {"atoms": "Se–O", "angstrom": 3.02}, "hydrogens_on_no_anion": 0, "oxygens_with_two_or_more_hydrogens": 0, "silicons_with_under_four_anions": 0, "quench_ps": 14.7, "structure_from_learned_potential": {"lattice_angstrom": [[11.424, 0.0, 0.0], [-5.712, 9.894, 0.0], [0.0, 0.0, 24.086]], "sites_fractional": [["W", 0.1534, 0.653, 0.0655], ["Se", 0.8213, 0.3198, 0.9959], ["Se", 0.8205, 0.3188, 0.1343], ["W", 0.3215, 0.9859, 0.0636], ["Se", 0.9873, 0.6523, 0.9959], ["Se", 0.9873, 0.6542, 0.1346], ["W", 0.1549, 0.1543, 0.064], ["Se", 0.8205, 0.8192, 0.996], ["Se", 0.8204, 0.8191, 0.1332], ["W", 0.3204, 0.4865, 0.0651], ["Se", 0.9873, 0.1537, 0.9956], ["Se", 0.9882, 0.1527, 0.1335], ["W", 0.4867, 0.8195, 0.065], ["Se", 0.154, 0.4872, 0.9966], ["Se", 0.1536, 0.4862, 0.1345], ["W", 0.4859, 0.3177, 0.0651], ["Se", 0.1537, 0.9861, 0.9949], ["Se", 0.1564, 0.9873, 0.1317], ["W", 0.6535, 0.6526, 0.065], ["Se", 0.3216, 0.3211, 0.9953], ["Se", 0.3202, 0.3193, 0.1338], ["W", 0.8211, 0.9866, 0.0647], ["Se", 0.4867, 0.6531, 0.9964], ["Se", 0.4874, 0.653, 0.1341], ["W", 0.6543, 0.153, 0.0647], ["Se", 0.3198, 0.8177, 0.9957], ["Se", 0.3208, 0.8208, 0.1339], ["W", 0.8225, 0.486, 0.0657], ["Se", 0.4882, 0.153, 0.9951], ["Se", 0.4865, 0.1514, 0.1333], ["W", 0.9874, 0.8192, 0.0645], ["Se", 0.6546, 0.4834, 0.9979], ["Se", 0.6535, 0.4855, 0.1339], ["W", 0.9874, 0.32, 0.0651], ["Se", 0.6541, 0.9858, 0.9958], ["Se", 0.6544, 0.9864, 0.1337], ["O", 0.9001, 0.3102, 0.5444], ["O", 0.8971, 0.007, 0.6128], ["O", 0.9956, 0.6811, 0.7396], ["O", 0.0036, 0.9457, 0.2368], ["O", 0.8687, 0.4075, 0.456], ["O", 0.1775, 0.1662, 0.423], ["O", 0.6373, 0.891, 0.4489], ["Si", 0.5274, 0.0205, 0.7085], ["Ti", 0.769, 0.176, 0.7993], ["O", 0.6454, 0.6395, 0.8977], ["O", 0.2321, 0.3613, 0.5028], ["O", 0.7739, 0.126, 0.6271], ["O", 0.6332, 0.1489, 0.8479], ["O", 0.3503, 0.7319, 0.5739], ["Ti", 0.5049, 0.1807, 0.5206], ["O", 0.4505, 0.0869, 0.6754], ["Ti", 0.0761, 0.483, 0.8262], ["Ti", 0.9956, 0.5816, 0.6783], ["O", 0.0382, 0.9183, 0.6576], ["O", 0.4122, 0.5862, 0.8067], ["O", 0.8559, 0.8994, 0.4412], ["Ti", 0.6393, 0.4319, 0.7392], ["O", 0.5857, 0.1703, 0.3606], ["O", 0.3802, 0.2594, 0.5329], ["Ti", 0.0264, 0.9303, 0.5822], ["O", 0.8382, 0.1729, 0.4084], ["O", 0.8827, 0.3829, 0.3445], ["O", 0.632, 0.1542, 0.4835], ["O", 0.1827, 0.706, 0.66], ["Ti", 0.2914, 0.5428, 0.5244], ["Ti", 0.8063, 0.2149, 0.4772], ["Ti", 0.5805, 0.6476, 0.5867], ["O", 0.0366, 0.1907, 0.7016], ["Ti", 0.1339, 0.3716, 0.6934], ["Ti", 0.5639, 0.3395, 0.309], ["Ti", 0.7415, 0.1636, 0.346], ["O", 0.5875, 0.5603, 0.7443], ["O", 0.8675, 0.6784, 0.3002], ["O", 0.3983, 0.2132, 0.339], ["Ti", 0.7075, 0.4424, 0.6195], ["O", 0.3364, 0.0732, 0.8513], ["Ti", 0.9566, 0.4921, 0.5325], ["Ti", 0.0872, 0.0611, 0.7021], ["O", 0.5431, 0.3718, 0.6654], ["O", 0.4407, 0.9436, 0.7661], ["O", 0.7627, 0.9086, 0.7094], ["Ti", 0.7398, 0.8944, 0.5032], ["Ti", 0.925, 0.1722, 0.5864], ["O", 0.5652, 0.4956, 0.2925], ["Ti", 0.2602, 0.3793, 0.8185], ["O", 0.0169, 0.4403, 0.6889], ["O", 0.8237, 0.0561, 0.8115], ["O", 0.1075, 0.3082, 0.607], ["O", 0.7908, 0.1905, 0.2704], ["O", 0.2602, 0.1977, 0.6459], ["O", 0.6494, 0.8404, 0.5751], ["Ti", 0.9343, 0.8619, 0.3023], ["Ti", 0.2376, 0.263, 0.578], ["O", 0.8435, 0.0832, 0.5157], ["O", 0.2516, 0.8099, 0.4707], ["O", 0.1667, 0.4294, 0.8708], ["O", 0.8966, 0.3469, 0.8149], ["O", 0.6382, 0.7879, 0.8111], ["O", 0.6991, 0.443, 0.3584], ["O", 0.09, 0.8586, 0.8276], ["Ti", 0.3422, 0.7171, 0.6524], ["O", 0.4368, 0.8658, 0.8661], ["Si", 0.529, 0.6112, 0.4471], ["O", 0.6753, 0.1314, 0.7321], ["O", 0.6654, 0.9806, 0.341], ["O", 0.4278, 0.1803, 0.4447], ["Ti", 0.7162, 0.9487, 0.642], ["O", 0.2458, 0.0885, 0.7412], ["Ti", 0.8786, 0.7385, 0.4757], ["O", 0.9562, 0.5965, 0.8419], ["Ti", 0.4595, 0.0198, 0.8378], ["O", 0.8736, 0.8319, 0.5405], ["O", 0.0595, 0.8747, 0.4538], ["O", 0.4362, 0.4131, 0.847], ["O", 0.1826, 0.2006, 0.8339], ["Ti", 0.2758, 0.8399, 0.5432], ["O", 0.2155, 0.6643, 0.8142], ["O", 0.7446, 0.7967, 0.313], ["Ti", 0.7029, 0.6163, 0.3375], ["O", 0.4637, 0.449, 0.4364], ["O", 0.4087, 0.0171, 0.5501], ["O", 0.3283, 0.9617, 0.3782], ["Ti", 0.3911, 0.7448, 0.8053], ["O", 0.4071, 0.5146, 0.5702], ["Ti", 0.1669, 0.827, 0.409], ["O", 0.1117, 0.1034, 0.5511], ["Ti", 0.6106, 0.6183, 0.8243], ["O", 0.1326, 0.8544, 0.5666], ["O", 0.9079, 0.5259, 0.6046], ["O", 0.286, 0.5332, 0.6626], ["O", 0.814, 0.6456, 0.4091], ["Si", 0.4302, 0.1217, 0.3818], ["Ti", 0.4307, 0.5685, 0.7201], ["Ti", 0.8791, 0.5128, 0.3954], ["O", 0.4013, 0.718, 0.729], ["O", 0.6929, 0.4718, 0.8183], ["O", 0.9244, 0.0043, 0.3501], ["Ti", 0.1823, 0.0433, 0.8136], ["O", 0.3997, 0.6277, 0.4666], ["O", 0.1374, 0.4175, 0.7712], ["O", 0.0785, 0.909, 0.3532], ["O", 0.6228, 0.2942, 0.2475], ["Ti", 0.0349, 0.0036, 0.406], ["O", 0.5053, 0.2659, 0.7594], ["O", 0.8278, 0.7349, 0.8015], ["O", 0.1316, 0.5546, 0.5263], ["O", 0.6957, 0.5841, 0.5974], ["Ti", 0.329, 0.2877, 0.4619], ["Ti", 0.403, 0.2087, 0.6943], ["Si", 0.9669, 0.7226, 0.8009], ["O", 0.6447, 0.6743, 0.4964], ["O", 0.5273, 0.9129, 0.6637], ["O", 0.5408, 0.6699, 0.6566], ["O", 0.0041, 0.9868, 0.7686], ["Ti", 0.8092, 0.9025, 0.7795], ["O", 0.786, 0.4689, 0.695], ["O", 0.6336, 0.3103, 0.5676], ["O", 0.9208, 0.6237, 0.5038], ["O", 0.0548, 0.6518, 0.3877], ["Ti", 0.7279, 0.8882, 0.3784], ["O", 0.6018, 0.6837, 0.3889], ["O", 0.3106, 0.3836, 0.7336], ["H", 0.9017, 0.412, 0.3063], ["H", 0.098, 0.0111, 0.2332], ["H", 0.7706, 0.1077, 0.2519], ["H", 0.676, 0.2486, 0.2478], ["H", 0.6426, 0.387, 0.8378], ["H", 0.6214, 0.5591, 0.9191], ["H", 0.8609, 0.5255, 0.8415], ["H", 0.4363, 0.3292, 0.852]]}, "structure_after_r2scan": {"lattice_angstrom": [[11.424, 0.0, 0.0], [-5.712, 9.894, 0.0], [0.0, 0.0, 24.086]], "sites_fractional": [["W", 0.1522, 0.6344, 0.0662], ["Se", 0.8202, 0.3013, 0.9958], ["Se", 0.8188, 0.3005, 0.1347], ["W", 0.3201, 0.9668, 0.0643], ["Se", 0.9864, 0.6343, 0.9962], ["Se", 0.9854, 0.6344, 0.1355], ["W", 0.1526, 0.1344, 0.065], ["Se", 0.8203, 0.8021, 0.9962], ["Se", 0.8179, 0.7995, 0.1347], ["W", 0.3192, 0.4674, 0.066], ["Se", 0.9857, 0.1343, 0.9958], ["Se", 0.9861, 0.1343, 0.1347], ["W", 0.4852, 0.8002, 0.0655], ["Se", 0.1525, 0.4681, 0.9972], ["Se", 0.1521, 0.4671, 0.1354], ["W", 0.4842, 0.2987, 0.0652], ["Se", 0.1519, 0.967, 0.9956], ["Se", 0.1551, 0.9676, 0.1334], ["W", 0.6519, 0.6347, 0.065], ["Se", 0.3186, 0.3013, 0.9958], ["Se", 0.3192, 0.2999, 0.1349], ["W", 0.8197, 0.9675, 0.0656], ["Se", 0.4837, 0.6336, 0.9962], ["Se", 0.4863, 0.6343, 0.1351], ["W", 0.6527, 0.1344, 0.0649], ["Se", 0.3182, 0.7984, 0.9958], ["Se", 0.3196, 0.8016, 0.1349], ["W", 0.8206, 0.4675, 0.0657], ["Se", 0.4862, 0.1335, 0.995], ["Se", 0.4851, 0.1327, 0.1341], ["W", 0.9854, 0.8004, 0.0656], ["Se", 0.6527, 0.4653, 0.9973], ["Se", 0.6518, 0.4674, 0.1342], ["W", 0.9856, 0.3005, 0.0656], ["Se", 0.6525, 0.9667, 0.996], ["Se", 0.6527, 0.9679, 0.1346], ["O", 0.8994, 0.3166, 0.5441], ["O", 0.8958, 0.015, 0.6128], ["O", 0.9962, 0.6825, 0.7397], ["O", 1.0, 0.9567, 0.2367], ["O", 0.8688, 0.4132, 0.4557], ["O", 0.1791, 0.1692, 0.4239], ["O", 0.6369, 0.8974, 0.4496], ["Si", 0.5266, 0.0251, 0.7081], ["Ti", 0.7706, 0.1809, 0.7979], ["O", 0.6551, 0.6406, 0.8968], ["O", 0.2344, 0.3669, 0.5027], ["O", 0.771, 0.1319, 0.6273], ["O", 0.6352, 0.1575, 0.8453], ["O", 0.3491, 0.7373, 0.5739], ["Ti", 0.5051, 0.1856, 0.5204], ["O", 0.4493, 0.0916, 0.675], ["Ti", 0.0778, 0.4911, 0.8256], ["Ti", 0.9939, 0.5831, 0.6782], ["O", 0.0323, 0.9191, 0.6574], ["O", 0.4115, 0.5886, 0.8062], ["O", 0.8546, 0.9049, 0.4412], ["Ti", 0.6386, 0.434, 0.7395], ["O", 0.5863, 0.1753, 0.3614], ["O", 0.3808, 0.2649, 0.5332], ["Ti", 0.0267, 0.932, 0.5821], ["O", 0.8388, 0.1781, 0.4079], ["O", 0.8828, 0.3885, 0.3443], ["O", 0.6321, 0.1582, 0.4836], ["O", 0.1822, 0.708, 0.6602], ["Ti", 0.2919, 0.5468, 0.5239], ["Ti", 0.8064, 0.2213, 0.4763], ["Ti", 0.5835, 0.6547, 0.5872], ["O", 0.0371, 0.1954, 0.7024], ["Ti", 0.1349, 0.376, 0.6937], ["Ti", 0.5648, 0.3471, 0.3078], ["Ti", 0.7412, 0.168, 0.3454], ["O", 0.5871, 0.5621, 0.745], ["O", 0.8685, 0.6865, 0.2998], ["O", 0.4001, 0.2213, 0.3396], ["Ti", 0.7075, 0.4466, 0.6195], ["O", 0.3374, 0.0785, 0.8499], ["Ti", 0.9567, 0.4986, 0.5319], ["Ti", 0.0828, 0.0619, 0.7029], ["O", 0.5432, 0.3759, 0.6654], ["O", 0.4409, 0.9494, 0.7658], ["O", 0.7624, 0.9121, 0.7094], ["Ti", 0.7406, 0.9026, 0.5032], ["Ti", 0.9222, 0.1798, 0.5868], ["O", 0.5672, 0.5039, 0.2914], ["Ti", 0.2594, 0.384, 0.8181], ["O", 0.0149, 0.441, 0.6874], ["O", 0.8199, 0.0566, 0.8111], ["O", 0.1068, 0.3107, 0.6062], ["O", 0.794, 0.1948, 0.2707], ["O", 0.2584, 0.201, 0.6455], ["O", 0.6495, 0.8455, 0.5754], ["Ti", 0.935, 0.8707, 0.3017], ["Ti", 0.2346, 0.2621, 0.5778], ["O", 0.8444, 0.0911, 0.5158], ["O", 0.2486, 0.8132, 0.4709], ["O", 0.1637, 0.4328, 0.8695], ["O", 0.9001, 0.3518, 0.8108], ["O", 0.6345, 0.7877, 0.8108], ["O", 0.6976, 0.4488, 0.3584], ["O", 0.0905, 0.862, 0.8265], ["Ti", 0.3415, 0.7202, 0.6524], ["O", 0.4426, 0.8725, 0.8654], ["Si", 0.5311, 0.6171, 0.4467], ["O", 0.6762, 0.1351, 0.7307], ["O", 0.6631, 0.985, 0.3411], ["O", 0.4313, 0.1882, 0.4452], ["Ti", 0.7176, 0.9545, 0.6423], ["O", 0.243, 0.0907, 0.7407], ["Ti", 0.8726, 0.7411, 0.4759], ["O", 0.9564, 0.6001, 0.8416], ["Ti", 0.4617, 0.0256, 0.8375], ["O", 0.8734, 0.8383, 0.5409], ["O", 0.0564, 0.8776, 0.4542], ["O", 0.4359, 0.419, 0.8468], ["O", 0.1818, 0.2053, 0.8321], ["Ti", 0.2764, 0.8445, 0.5429], ["O", 0.2193, 0.6718, 0.8145], ["O", 0.7452, 0.8044, 0.3132], ["Ti", 0.7037, 0.6237, 0.3362], ["O", 0.467, 0.4549, 0.4366], ["O", 0.4076, 0.0226, 0.5505], ["O", 0.327, 0.9696, 0.3797], ["Ti", 0.3951, 0.75, 0.8059], ["O", 0.4117, 0.5254, 0.5692], ["Ti", 0.1641, 0.8326, 0.409], ["O", 0.1121, 0.1037, 0.55], ["Ti", 0.6075, 0.6165, 0.8257], ["O", 0.1307, 0.8541, 0.5669], ["O", 0.9088, 0.5313, 0.6045], ["O", 0.2871, 0.5364, 0.6619], ["O", 0.8138, 0.651, 0.4086], ["Si", 0.4316, 0.1293, 0.3819], ["Ti", 0.4303, 0.5716, 0.7204], ["Ti", 0.8777, 0.5175, 0.3946], ["O", 0.4015, 0.7202, 0.729], ["O", 0.6914, 0.4714, 0.8182], ["O", 0.9241, 0.0118, 0.3506], ["Ti", 0.1829, 0.0472, 0.8139], ["O", 0.402, 0.6334, 0.4667], ["O", 0.1444, 0.4308, 0.7697], ["O", 0.0775, 0.9151, 0.3535], ["O", 0.6289, 0.3011, 0.2488], ["Ti", 0.0344, 0.0082, 0.4063], ["O", 0.5032, 0.2678, 0.7592], ["O", 0.8273, 0.7368, 0.8004], ["O", 0.1314, 0.5592, 0.5261], ["O", 0.6984, 0.5896, 0.5971], ["Ti", 0.3313, 0.2934, 0.4619], ["Ti", 0.4013, 0.2129, 0.6946], ["Si", 0.9666, 0.7258, 0.8006], ["O", 0.6489, 0.6811, 0.4953], ["O", 0.5259, 0.9164, 0.6637], ["O", 0.5427, 0.6734, 0.6571], ["O", 0.0015, 0.9894, 0.7687], ["Ti", 0.8057, 0.9025, 0.7802], ["O", 0.7854, 0.4708, 0.6944], ["O", 0.6345, 0.3162, 0.5671], ["O", 0.9163, 0.6276, 0.5039], ["O", 0.0524, 0.6575, 0.3873], ["Ti", 0.7289, 0.8952, 0.3779], ["O", 0.602, 0.6903, 0.3886], ["O", 0.3115, 0.3856, 0.7333], ["H", 0.907, 0.4144, 0.306], ["H", 0.0824, 0.0424, 0.2331], ["H", 0.7785, 0.1163, 0.2496], ["H", 0.6832, 0.2566, 0.247], ["H", 0.6465, 0.3885, 0.8394], ["H", 0.6633, 0.578, 0.9215], ["H", 0.8615, 0.528, 0.8412], ["H", 0.4381, 0.339, 0.8581]]}, "definitions": "The barrier for holes is the channel's valence edge less the insulator's, and that for electrons is the insulator's conduction edge less the channel's. By our own rule, the glass's valence edge passes over one filled level for every 20 anions, which in oxides usually puts it 0.2 to 0.7 eV under the highest, and with nitrogen can put it further. Its conduction edge passes over up to as many empty levels that are spread over fewer than ten atoms.", "run_times": ["r²SCAN and HSE06 on the channel in our DFT code, 2 runs (3 to 12 atoms): 24 to 45 s each on 16 vCPUs (AMD EPYC, Intel Xeon).", "melt, quench and vibrations of the glass with PET-MAD, 6 runs (108 atoms): 3,238 to 3,544 s each on 4 vCPUs (AMD EPYC).", "r²SCAN relaxation of the glass in our DFT code, 6 runs (108 atoms): 211 to 749 s each on 16 vCPUs (AMD EPYC, Intel Xeon).", "levels of the glass in our DFT code, once with HSE06 and twice with dielectric-dependent PBE0, 6 runs (108 atoms): 334 to 877 s each on 16 vCPUs (AMD EPYC, Intel Xeon).", "melt and quench of the film with PET-MAD, 16 runs (135 atoms): 866 to 2,298 s each on 4 vCPUs (AMD EPYC, Intel Xeon).", "relaxation of the sheet on the film with PET-MAD and D3, 16 runs (171 atoms): 312 to 675 s each on 4 vCPUs (AMD EPYC, Intel Xeon).", "r²SCAN+rVV10 relaxation of the stack in our DFT code, 16 runs (171 atoms): 94 to 310 s each on 16 vCPUs (AMD EPYC, Intel Xeon)."]}